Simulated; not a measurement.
{"material": "Cu₉Ga₄ with Ni on 11 of 36 Cu sites and Zn on 8 of 16 Ga sites", "family": "alloyed compounds of solder joints and wire bonds", "design": {"compound": "Cu9Ga4", "pad_additive": "Ni", "pad_percent": 30, "solder_additive": "Zn", "solder_percent": 50}, "formula": "Cu25Ni11Ga8Zn8", "started_from": "a structure of the plain compound from a list of calculated crystals, which a learned potential may have relaxed", "space_group_of_that_start": "P-43m", "method": "r²SCAN, at 0 K, with the cell and atoms relaxed and without spin–orbit coupling", "check_against_measurements": {"summary": "For plain compounds the change of volume passed its check against diffraction, where differences between two missed by 1.6 percentage points (root mean square, 106 crystals), or 2.1 for those of Fe and Co (19). So did an additive's effect on it in alloys without Fe or Co, missing by 0.8 in 10 series. The heat was compared with calorimetry on 52 crystals, and on 11 additions, whose effects it missed by 3.7 kJ for each mole of atoms, against a bar of 2.5, and the energy above rivals is unchecked.", "properties": {"change of volume": {"bar": "missed, with an error in an additive's effect of 1.01 percentage points in alloys with Fe or Co, the only ones that missed, against a bar of 1 and 1.7 for predicting no change", "least_change_taken_as_resolved": "2.2 percentage points"}, "heat of reaction": {"bar": "missed, with an error in a change of 11 kJ for each mole of atoms, against a bar of 8 and 27 for predicting no change", "least_change_taken_as_resolved": "11.1 kJ/mol of atoms"}}}, "warnings": "The compound is in the lowest of the ordered structures that were tried, which isn't always the one that is known, and it may form only when hot or under pressure. Most measured compounds of Cu, Ni, Fe and Co give out more heat than is calculated, so a positive heat needn't mean that one doesn't form. The rivals are the elements and a list of binary compounds, calculated in the same way, with no solid solutions or ternary compounds. Phonons aren't tested.", "volume_change_on_forming_from_the_solid_elements_percent": -6.82, "heat_of_formation_kJ_per_mole_of_atoms": -13.6, "energy_above_its_rivals_kJ_per_mole_of_atoms": 3.25, "rivals_lowest_mixture_by_shares_of_the_atoms": {"Cu": 0.436, "CuZn": 0.09, "Ni2Ga3": 0.256, "NiZn": 0.218}, "largest_move_of_an_atom_on_relaxing_angstrom": 0.19, "largest_strain_of_the_cells_shape_percent": 0.9, "passes_the_test_of_stability": true, "test_of_stability": "On relaxing, no atom moves by over 0.6 Å and the cell's shape strains by at most 12%. The crystal also lies at most 5 kJ for each mole of atoms above its rivals, or, if the compound without additives already lies above its own rivals, at most 5 kJ more than that.", "volume_cubic_angstrom_per_atom": 12.018, "density_g_per_cm3": 8.808, "structure_before_relaxing": {"cell_angstrom": [[6.0397, -6.0397, 0.0], [6.0397, 6.0397, 0.0], [0.0, 0.0, 8.5414]], "symbols": ["Ga", "Ga", "Ga", "Ga", "Ga", "Ga", "Zn", "Zn", "Zn", "Zn", "Ga", "Ga", "Zn", "Zn", "Zn", "Zn", "Cu", "Cu", "Cu", "Cu", "Cu", "Cu", "Cu", "Cu", "Cu", "Cu", "Cu", "Ni", "Ni", "Ni", "Ni", "Ni", "Ni", "Ni", "Cu", "Cu", "Cu", "Cu", "Cu", "Cu", "Cu", "Cu", "Ni", "Cu", "Cu", "Ni", "Cu", "Cu", "Ni", "Cu", "Cu", "Ni"], "fractional_positions": [[0.12993, 0.87007, 0.87007], [0.87007, 0.87007, 0.12993], [0.87007, 0.12993, 0.87007], [0.12993, 0.12993, 0.12993], [0.80983, 0.46787, 0.19017], [0.53213, 0.19017, 0.19017], [0.80983, 0.19017, 0.46787], [0.19017, 0.46787, 0.80983], [0.46787, 0.19017, 0.80983], [0.19017, 0.19017, 0.53213], [0.19017, 0.53213, 0.19017], [0.46787, 0.80983, 0.19017], [0.19017, 0.80983, 0.46787], [0.80983, 0.53213, 0.80983], [0.53213, 0.80983, 0.80983], [0.80983, 0.80983, 0.53213], [0.83301, 0.16699, 0.16699], [0.16699, 0.16699, 0.83301], [0.16699, 0.83301, 0.16699], [0.83301, 0.83301, 0.83301], [0.60406, 0.39594, 0.39594], [0.39594, 0.39594, 0.60406], [0.39594, 0.60406, 0.39594], [0.60406, 0.60406, 0.60406], [0.32487, 0.67513, 0.67513], [0.67513, 0.67513, 0.32487], [0.67513, 0.32487, 0.67513], [0.32487, 0.32487, 0.32487], [0.35518, 0.0, 0.0], [-0.0, -0.0, 0.64482], [-0.0, 0.64482, 0.0], [0.64482, -0.0, 0.0], [-0.0, -0.0, 0.35518], [-0.0, 0.35518, 0.0], [0.85349, 0.5, 0.5], [0.5, 0.5, 0.14651], [0.5, 0.14651, 0.5], [0.14651, 0.5, 0.5], [0.5, 0.5, 0.85349], [0.5, 0.85349, 0.5], [0.32054, 0.9756, 0.67946], [0.0244, 0.67946, 0.67946], [0.32054, 0.67946, 0.9756], [0.67946, 0.9756, 0.32054], [0.9756, 0.67946, 0.32054], [0.67946, 0.67946, 0.0244], [0.67946, 0.0244, 0.67946], [0.9756, 0.32054, 0.67946], [0.67946, 0.32054, 0.9756], [0.32054, 0.0244, 0.32054], [0.0244, 0.32054, 0.32054], [0.32054, 0.32054, 0.0244]]}, "structure_after_relaxing": {"cell_angstrom": [[6.031, -6.0057, -0.0009], [6.031, 6.0057, -0.0009], [-0.0013, 0.0, 8.627]], "symbols": ["Ga", "Ga", "Ga", "Ga", "Ga", "Ga", "Zn", "Zn", "Zn", "Zn", "Ga", "Ga", "Zn", "Zn", "Zn", "Zn", "Cu", "Cu", "Cu", "Cu", "Cu", "Cu", "Cu", "Cu", "Cu", "Cu", "Cu", "Ni", "Ni", "Ni", "Ni", "Ni", "Ni", "Ni", "Cu", "Cu", "Cu", "Cu", "Cu", "Cu", "Cu", "Cu", "Ni", "Cu", "Cu", "Ni", "Cu", "Cu", "Ni", "Cu", "Cu", "Ni"], "fractional_positions": [[0.13681, 0.86232, 0.86698], [0.8669, 0.8669, 0.13108], [0.86232, 0.13681, 0.86698], [0.13979, 0.13979, 0.13764], [0.81353, 0.47611, 0.17009], [0.52048, 0.18826, 0.17388], [0.82296, 0.17526, 0.47892], [0.18417, 0.47351, 0.8218], [0.47351, 0.18417, 0.8218], [0.17912, 0.17912, 0.52033], [0.18826, 0.52048, 0.17388], [0.47611, 0.81353, 0.17009], [0.17526, 0.82296, 0.47892], [0.81561, 0.52559, 0.82432], [0.52559, 0.81561, 0.82432], [0.82394, 0.82394, 0.52201], [0.832, 0.16866, 0.16853], [0.16558, 0.16558, 0.83537], [0.16866, 0.832, 0.16853], [0.83387, 0.83387, 0.83428], [0.6081, 0.39026, 0.39305], [0.39169, 0.39169, 0.60609], [0.39026, 0.6081, 0.39305], [0.61014, 0.61014, 0.60974], [0.32517, 0.6749, 0.67426], [0.67466, 0.67466, 0.32698], [0.6749, 0.32517, 0.67426], [0.32428, 0.32428, 0.32386], [0.34761, 0.00017, 0.00156], [0.00119, 0.00119, 0.6567], [0.00155, 0.65091, 0.00366], [0.65091, 0.00155, 0.00366], [0.00033, 0.00033, 0.34203], [0.00017, 0.34761, 0.00156], [0.85015, 0.50027, 0.50071], [0.50024, 0.50024, 0.14896], [0.49928, 0.14949, 0.50029], [0.14949, 0.49928, 0.50029], [0.50017, 0.50017, 0.84955], [0.50027, 0.85015, 0.50071], [0.32472, 0.98044, 0.68027], [0.01867, 0.6736, 0.68076], [0.32093, 0.67649, 0.97774], [0.673, 0.98089, 0.31822], [0.98089, 0.673, 0.31822], [0.68025, 0.68025, 0.02397], [0.6736, 0.01867, 0.68076], [0.98044, 0.32472, 0.68027], [0.67649, 0.32093, 0.97774], [0.32744, 0.01677, 0.32077], [0.01677, 0.32744, 0.32077], [0.32179, 0.32179, 0.01982]]}, "additives_sites": "One ordered arrangement, the lowest that the learned potential PET-MAD found on relaxing candidates. It also gave the starting volume.", "run_times": ["search of arrangements with the learned potential PET-MAD (52 atoms): 786 s on 16 vCPUs (AMD EPYC).", "r²SCAN relaxation of the cell (52 atoms): 4,747 s on 16 vCPUs (AMD EPYC).", "r²SCAN relaxation of the cell (52 atoms): 1,316 s on 60 vCPUs (AMD EPYC).", "r²SCAN bands in the DFT code (52 atoms): 282 s on 60 vCPUs (AMD EPYC)."]}